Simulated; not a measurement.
{"formula": "C8H12N6NiO6", "space_group": "P2_1/c", "property": "relaxed structure and formation energy", "method": {"name": "r²SCAN+rVV10", "program": "dft", "known_error": "On molecular and organic crystals with hydrogen in our tests, none with a Hubbard U, it put 14 formation energies 0.1 eV per atom below their measured enthalpies, and made volumes 5% too small, on average. Its competing phases and elements may have used any of our builds. Put on one zero, their energies agreed within 0.13 meV per atom in nine of ten, but about one magnetic run in fifty ended in another state."}, "notes": ["The hull is built from a list of measured and predicted phases of these elements, in the same method. Most of those were relaxed by a learned potential and then loosely by DFT, which in a few left the potential's cell as it was.", "In our tests the cohesive energies of 22 transition metals missed by 0.4 eV per atom on average, and a compound carries its elements' errors in proportion.", "The formation energy leaves out zero-point energy, which matters with so much hydrogen.", "An organic compound can lie far above the hull and still keep, since its bonds change only over high barriers.", "The groups are judged by their atoms' distances, and leave out bonds to metals.", "A label such as C1 counts that element's sites, in the structure's order.", "The formation energy is relative to ferromagnetic fcc Ni, graphite, O₂ molecules, N₂ molecules and H₂ molecules.", "Our list of phases has no other structure of this formula, so none was compared.", "Without a U, the gap in r²SCAN+rVV10 of a compound with moments on an open d shell can be several times too narrow.", "r²SCAN+rVV10 can choose the wrong magnetic order, or give one to a crystal that really has none."], "caution": "Some of these results are doubtful; see the notes after them.", "structure": {"cell": {"a": 7.614, "b": 12.512, "c": 7.662, "beta": 118.91}, "sites": [["Ni", "2a", 0, 0, 0], ["C", "4e", 0.0181, 0.2432, 0.0893], ["C", "4e", 0.2617, 0.1903, 0.0521], ["C", "4e", 0.4101, 0.6004, 0.7207], ["C", "4e", 0.4212, 0.1332, 0.5739], ["O", "4e", 0.0968, 0.5219, 0.2917], ["O", "4e", 0.2697, 0.5515, 0.7293], ["O", "4e", 0.4225, 0.6229, 0.5679], ["N", "4e", 0.1001, 0.1544, 0.0566], ["N", "4e", 0.1199, 0.1688, 0.6038], ["N", "4e", 0.2742, 0.2041, 0.5789], ["H", "4e", 0.1163, 0.7425, 0.3967], ["H", "4e", 0.1076, 0.0404, 0.7197], ["H", "4e", 0.2304, 0.5544, 0.3702], ["H", "4e", 0.3662, 0.1451, 0.0234], ["H", "4e", 0.3447, 0.0621, 0.4873], ["H", "4e", 0.4873, 0.1747, 0.4945]], "relaxed_in": "r²SCAN+rVV10", "before_relaxation": {"source": "a measured one from the Crystallography Open Database", "space_group": "P2_1/c", "cell": {"a": 7.667, "b": 12.559, "c": 7.912, "beta": 118.58}, "sites": [["Ni", "2a", 0, 0, 0], ["C", "4e", 0.0229, 0.2451, 0.0869], ["C", "4e", 0.264, 0.1925, 0.0519], ["C", "4e", 0.4085, 0.6003, 0.7218], ["C", "4e", 0.4273, 0.1317, 0.5782], ["O", "4e", 0.1029, 0.5228, 0.3019], ["O", "4e", 0.2669, 0.5518, 0.7249], ["O", "4e", 0.4249, 0.6247, 0.5779], ["N", "4e", 0.1031, 0.1562, 0.0547], ["N", "4e", 0.1234, 0.1671, 0.603], ["N", "4e", 0.2784, 0.203, 0.5793], ["H", "4e", 0.0932, 0.7442, 0.4033], ["H", "4e", 0.11, 0.026, 0.741], ["H", "4e", 0.218, 0.553, 0.362], ["H", "4e", 0.3537, 0.1508, 0.0333], ["H", "4e", 0.3617, 0.0676, 0.5085], ["H", "4e", 0.4876, 0.1658, 0.5089]]}}, "values": {"formation_energy_eV_per_atom": -0.463, "energy_above_hull_meV_per_atom": 175, "cohesive_energy_eV_per_atom": 4.72, "band_gap_eV": 3.42, "gap_is_direct": false, "least_direct_gap_eV": 3.44, "density_g_per_cm3": 1.8, "volume_Å3_per_atom": 9.68, "magnetic_order": "antiferromagnetic", "kind_of_order_is_decided_in_this_method": false, "net_moment_μB_per_formula_unit": 0.0, "covalent_groups_of_non_metals_per_formula_unit": {"C4H4N3O2": 2, "H2O": 2}, "dimensions_of_bonding": 2, "is_polar": false, "nearest_neighbours_Å": {"O–H": 0.98, "C–H": 1.08, "C–O": 1.25, "C–N": 1.32, "Ni–N": 2.04}, "neighbours": {"Ni": "2 N at 2.04 Å and 4 O (2 at 2.06 and 2 at 2.07 Å) [NiN₂O₄ octahedron, angles 87 to 93°]", "C1 and C2": "1 H at 1.08 Å and 2 N at 1.32 to 1.36 Å (N–C–N 109 to 113°)", "C3": "2 O at 1.25 and 1.26 Å (127° apart) and 1 C at 1.53 Å", "C4": "2 H at 1.09 Å (108° apart), 1 N at 1.44 Å and 1 C at 1.53 Å (N–C–C 114°)", "O1": "2 H at 0.98 Å (109° apart) and 1 Ni at 2.07 Å", "O2": "1 C at 1.26 Å and 1 Ni at 2.06 Å (C–O–Ni 129°)", "O3": "1 C at 1.25 Å", "N1": "2 C at 1.33 and 1.36 Å (104° apart) and 1 Ni at 2.04 Å", "N2": "1 C at 1.32 Å and 1 N at 1.35 Å (C–N–N 103°)", "N3": "2 C at 1.33 and 1.44 Å and 1 N at 1.35 Å", "H1, H4, H5 and H6": "1 C at 1.08 to 1.09 Å", "H2": "1 O at 0.98 Å, facing 1 N at 1.86 Å (O–H···N 173°)", "H3": "1 O at 0.98 Å, facing 1 O at 1.74 Å (O–H···O 157°)"}, "lowest_mixture_of_other_formulas": [{"formula": "NH4CH2O2N", "space_group": "Ibam", "share_of_atoms": 0.5, "formation_energy_eV_per_atom": -0.731, "structure_is_from": "the Materials Project"}, {"formula": "C3H6N6", "space_group": "P2_1/c", "share_of_atoms": 0.227, "formation_energy_eV_per_atom": -0.23}, {"formula": "NiCO3", "space_group": "R-3c", "share_of_atoms": 0.151, "formation_energy_eV_per_atom": -1.456, "structure_is_from": "the Materials Project"}, {"formula": "C", "share_of_atoms": 0.121}], "energy_above_that_mixture_meV_per_atom": 175}, "measured": ["Measured at an unlisted temperature: a = 7.667 Å, b = 12.559 Å, c = 7.912 Å and β = 118.58° (Hu et al., Journal of Materials Chemistry, 2009; COD 7201342). The relaxed volume is 4.5% smaller. In the measured cell, the relaxed fractional coordinates put every atom but H within 0.08 Å of its measured place, and every H within 0.25 Å. A measured place of H is often rough, above all where it was found with X-rays, which hardly see H and put it too near the atom that it is bonded to."], "notes_on_the_results": {"notes": ["DFT reaches this structure both by itself and after a learned potential has taken the relaxation's first steps. No distortion of lower symmetry was looked for, except any that an order of spins or orbitals brings, so the crystal may be unstable against one.", "The strongest bonds, judged by their lengths, form layers, and the shortest contact between those is N–H at 1.86 Å. Between atoms other than H it is O–N at 2.84 Å.", "The magnetic order is undecided, since the lowest states are too close to rank with confidence. The spins lie 7.3 Å or more apart and hardly couple, so they would be paramagnetic at all but the lowest temperatures.", "The gap depends on the order: in r²SCAN+rVV10 and on the same k-points, another state, with a net moment of 2.0 μB per formula unit, has a gap that is 0.07 eV narrower.", "The band gap is indirect, from the zone-boundary point k = (0.5, 0, 0) to Γ. The least direct gap lies at the zone-boundary point k = (0.5, 0, 0). Here k is in the reciprocal axes of the conventional cell."]}, "run_times": {"relaxation_and_ground_state": ["The learned potential PET-OMat, first guess at the structure, which DFT may not use (66 atoms): 24 s on 4 vCPUs (AMD EPYC).", "r²SCAN+rVV10 single point, 11 runs: from 8 s (66 atoms, 12 k-points, light settings) to 24 s (132 atoms, 6 k-points, spin-polarised, light settings) on 16 vCPUs (AMD EPYC), summing to 2.9 min.", "r²SCAN+rVV10 relaxation, 5 runs (66 atoms, spin-polarised): from 20 s (18 k-points, 2 steps) to 2.1 min (20 k-points, 19 steps) on 16 vCPUs (AMD EPYC), summing to 4.9 min.", "r²SCAN+rVV10 single point with band energies, 2 runs (66 atoms, 60 k-points, spin-polarised): 54 s (bands at 14 k-points) and 84 s (bands at 81 k-points) on 16 vCPUs (AMD EPYC).", "Together these used 2.7 vCPU-hours."]}}